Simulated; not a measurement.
{"formula": "P2O5", "space_group": "Fdd2", "property": "relaxed structure and formation energy", "method": {"name": "r²SCAN", "program": "dft", "known_error": "On oxides and halides in our tests, it missed measured formation enthalpies by 0.07 eV per atom and volumes by 1% on average. Its competing phases and elements may have used one too. Put on one zero, their energies agreed within 0.13 meV per atom in nine of ten, but about one magnetic run in fifty ended in another state."}, "notes": ["A learned potential took the relaxation's first steps, and DFT finished it. No distortion of lower symmetry was looked for, except any that an order of spins or orbitals brings, so the crystal may be unstable against one.", "The hull is built from a list of measured and predicted phases of these elements, in the same method. Most of those were relaxed by a learned potential and then loosely by DFT, which in a few left the potential's cell as it was.", "A label such as O1 counts that element's sites, in the structure's order.", "The formation energy is relative to black P (measured enthalpies usually start from red P or else from white P, which lies higher) and O₂ molecules.", "A real form can lie above another if it is made at high pressure or temperature. DFT can also misrank two forms, as r²SCAN puts rutile above anatase, and hcp Co above bcc.", "The gap in r²SCAN is typically 20 to 30% too narrow, by our tests."], "structure": {"cell": {"a": 8.137, "b": 16.367, "c": 5.32}, "sites": [["P", "16b", 0.0802, 0.0753, 0], ["O", "8a", 0, 0, 0.1431], ["O", "16b", 0.0709, 0.3637, 0.4746], ["O", "16b", 0.0842, 0.3062, 0.0188]], "relaxed_in": "r²SCAN", "before_relaxation": {"source": "a measured one from the Crystallography Open Database", "space_group": "Fdd2", "cell": {"a": 8.115, "b": 16.314, "c": 5.265}, "sites": [["P", "16b", 0.0806, 0.0752, 0], ["O", "8a", 0, 0, 0.1434], ["O", "16b", 0.0696, 0.3634, 0.4744], ["O", "16b", 0.085, 0.306, 0.0159]]}}, "values": {"formation_energy_eV_per_atom": -2.112, "energy_above_hull_meV_per_atom": 7, "cohesive_energy_eV_per_atom": 5.11, "band_gap_eV": 6.42, "gap_is_direct": true, "least_direct_gap_eV": 6.42, "density_g_per_cm3": 2.66, "volume_Å3_per_atom": 12.65, "magnetic_order": "none", "dimensions_of_bonding": 3, "is_polar": true, "nearest_neighbours_Å": {"P–O": 1.45}, "neighbours": {"P": "4 O (1 at 1.45, 1 at 1.57 and 2 at 1.59 Å)", "O1": "2 P at 1.59 Å (123° apart)", "O2": "2 P at 1.57 and 1.59 Å (135° apart)", "O3": "1 P at 1.45 Å"}, "lowest_mixture_of_other_formulas": [{"formula": "P4O9", "space_group": "R-3c", "share_of_atoms": 0.929, "formation_energy_eV_per_atom": -2.01, "structure_is_from": "the Materials Project"}, {"formula": "O2", "space_group": "C2/m", "share_of_atoms": 0.071, "formation_energy_eV_per_atom": -0.028, "structure_is_from": "the Materials Project"}], "energy_above_that_mixture_meV_per_atom": -243}, "measured": ["Measured at an unlisted temperature: a = 8.115 Å, b = 16.314 Å and c = 5.265 Å (Arbib et al., Journal of Solid State Chemistry 127, 350, 1996; COD 1544347). The relaxed volume is 1.6% larger. In the measured cell, the relaxed fractional coordinates put every atom within 0.02 Å of its measured place.", "Measured on P4O10 (amorphous): cohesive energy 1626.8 kcal/mol, or 5.0389 eV per atom (298 K, thermochemical).", "Measured on P4O10 (phase not stated): cohesive energy 6734.3 kJ/mol, or 4.9855 eV per atom (enthalpy of atomisation at 298 K).", "Measured on P4O10 (amorphous): cohesive energy 1626.8 kcal/mol (298 K, thermochemical).", "Measured: density 2.72 g/cm³ (O-form, orthorhombic).", "Measured: density 2.7 g/cm³ (orthorhombic).", "Measured: density 2900 kg/m³ (three-dimensional framework form).", "Measured: formation enthalpy -3096 kJ/mol for P4O10 (orthorhombic, 298 K).", "Measured: formation enthalpy -3096 kJ/mol for P4O10, or -2.292 eV/atom (orthorhombic, 298 K).", "Measured on P2O5 (amorphous): optical gap 8.6 eV (UV absorption edge).", "Measured: volume 12.45 Å³/atom (diffraction)."], "notes_on_the_results": {"notes": ["Through its 4 O, P shares corners with 3 P (P–O–P 123 to 135°).", "The crystal lies 7 meV per atom above another structure of this formula, a measured one (COD 2003536) in space group Pnma, whose strongest bonds, judged by their lengths, form layers. That structure has a formation energy of −2.118 eV per atom and 11.7 Å³ per atom, and is listed with 28 atoms in its primitive cell. On its own mesh of k-points, that structure's gap is 6.2 eV in r²SCAN.", "The relaxed crystal is itself among the listed phases, one from the Materials Project, and the Materials Project or the COD lists a sample in its space group.", "No moments survive from a start with parallel spins.", "The band gap is direct, at Γ."]}, "run_times": {"relaxation_and_ground_state": ["r²SCAN single point, 2 runs (14 atoms): 12 s (48 k-points, spin-polarised) and 15 s (240 k-points) on 4 vCPUs (Intel Xeon 6975P-C).", "r²SCAN relaxation (14 atoms, 48 k-points, 6 steps): 15 s on 4 vCPUs (Intel Xeon Platinum 8488C).", "r²SCAN single point with band energies, 2 runs (14 atoms, 48 k-points): 9 s (bands at 4 k-points) and 19 s (bands at 68 k-points) on 4 vCPUs (AMD EPYC).", "Together these used 4.7 vCPU-minutes."]}}